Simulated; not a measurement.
{"series": "Monolayers with Mn on the site of an anion", "what_changes": "the host", "about": "These values are gathered from the members' own records, and the series may have further members that aren't given here. A pair of members is compared in the methods that have both. The methods disagree on it if two put it in opposite orders, each by more than any stated margin, and it's otherwise too close to tell if one is within that margin. Signs are counted likewise. A percentage is null where the mean size is within the margin. Agreement between methods doesn't show that they're right.", "quantities": [{"quantity": "the neutral defect's formation energy, with every element from its own phase, in eV", "methods_and_checks": ["Plane-wave DFT, of single defects or pairs in free-standing monolayers, in cells of 72 to 252 sites at Γ, with no spin–orbit coupling. Each charge's lowest shape and spin was searched for, and charged cells are corrected to a lone defect. HSE06, r²SCAN+rVV10 and rev-vdW-DF2 are relaxed on their own lattices. The screened hybrid, whose exact exchange follows the sheet's screening, is a single point on HSE06's structure. X_Y is X on a site of Y, v a vacancy, ad an adatom and i an interstitial. The levels missed their lab check, by about 15% of the gap against 12 that were measured on substrates, and ordered those no better than chance. HSE06's type of doping was right in 24 of 26 cases. No formation energy was checked against a measurement."], "members": [{"member": "Mn_S in WS₂", "note": "Its reservoir is a metal that HSE06 suits poorly.", "HSE06": 2.92, "r²SCAN+rVV10": 3.22, "rev-vdW-DF2": 3.75}, {"member": "Mn_Se in WSe₂", "note": "Its reservoir is a metal that HSE06 suits poorly.", "HSE06": 2.69, "r²SCAN+rVV10": 2.93, "rev-vdW-DF2": 3.41}, {"member": "Mn_Se in MoSe₂", "note": "Its reservoir is a metal that HSE06 suits poorly.", "HSE06": 2.26, "r²SCAN+rVV10": 2.68, "rev-vdW-DF2": 3.26}, {"member": "Mn_Te in MoTe₂", "note": "Its reservoir is a metal that HSE06 suits poorly.", "HSE06": 1.76, "r²SCAN+rVV10": 2.17, "rev-vdW-DF2": 2.8}, {"member": "Mn_N in h-BN", "note": "Its reservoir is a metal that HSE06 suits poorly. The defect bends or strains the whole cell, so its energies depend on the cell's size, and a substrate would change them.", "HSE06": 8.78, "r²SCAN+rVV10": 8.77, "rev-vdW-DF2": 8.6}, {"member": "Mn_Se in InSe", "note": "Its reservoir is a metal that HSE06 suits poorly. At the charge 0, r²SCAN+rVV10 has another shape or spin than HSE06, and rev-vdW-DF2 starts from that. At the charge 0 the same atoms were 0.2 eV lower as another defect, in HSE06, which isn't counted.", "HSE06": 3.58, "r²SCAN+rVV10": 3.86, "rev-vdW-DF2": 4.07}, {"member": "Mn_S in HfS₂", "note": "Its reservoir is a metal that HSE06 suits poorly. The defect overlaps its images, so this value depends on the cell's size. In r²SCAN+rVV10 it moves by +0.21 eV from Γ to the zone's boundary. In r²SCAN+rVV10 a carrier spreads over the cell, unlike in HSE06.", "HSE06": 4.38, "r²SCAN+rVV10": 4.64, "rev-vdW-DF2": 4.84}, {"member": "Mn_Se in PtSe₂", "note": "Its reservoir is a metal that HSE06 suits poorly. The defect overlaps its images, so this value depends on the cell's size. In r²SCAN+rVV10 it moves by +0.20 eV from Γ to the zone's boundary.", "HSE06": 0.82, "r²SCAN+rVV10": 1.08, "rev-vdW-DF2": 1.72}, {"member": "Mn_S in SnS₂", "note": "Its reservoir is a metal that HSE06 suits poorly. At the charge 0, r²SCAN+rVV10 has another shape or spin than HSE06, and rev-vdW-DF2 starts from that. At the charge 0 the same atoms were 1.6 eV lower as another defect, in HSE06, which isn't counted. The defect bends or strains the whole cell, so its energies depend on the cell's size, and a substrate would change them.", "HSE06": 1.78, "r²SCAN+rVV10": 2.3, "rev-vdW-DF2": 2.47}], "agreement": {"margin": 0.1, "all methods": {"on_each_member's_sign": {"agree": 9, "disagree": 0}, "on_each_pair's_order": {"agree": 35, "disagree": 1}}, "r²SCAN+rVV10 against HSE06": {"on_each_member's_sign": {"agree": 9, "disagree": 0}, "on_each_pair's_order": {"agree": 35, "disagree": 0, "too_close_to_tell": 1}, "mean_difference": 0.298, "mean_absolute_difference_as_percent_of_the_mean_size": 9.3, "mean_absolute_difference_in_changes_between_members_as_percent_of_their_mean_size": 6.8}, "rev-vdW-DF2 against HSE06": {"on_each_member's_sign": {"agree": 9, "disagree": 0}, "on_each_pair's_order": {"agree": 35, "disagree": 0, "too_close_to_tell": 1}, "mean_difference": 0.661, "mean_absolute_difference_as_percent_of_the_mean_size": 21.8, "mean_absolute_difference_in_changes_between_members_as_percent_of_their_mean_size": 17.0}}}, {"quantity": "the (+1/0) level, in eV above the middle of each method's own gap", "methods_and_checks": ["Plane-wave DFT, of single defects or pairs in free-standing monolayers, in cells of 72 to 252 sites at Γ, with no spin–orbit coupling. Each charge's lowest shape and spin was searched for, and charged cells are corrected to a lone defect. HSE06, r²SCAN+rVV10 and rev-vdW-DF2 are relaxed on their own lattices. The screened hybrid, whose exact exchange follows the sheet's screening, is a single point on HSE06's structure. X_Y is X on a site of Y, v a vacancy, ad an adatom and i an interstitial. The levels missed their lab check, by about 15% of the gap against 12 that were measured on substrates, and ordered those no better than chance. HSE06's type of doping was right in 24 of 26 cases. No formation energy was checked against a measurement."], "members": [{"member": "Mn_S in WS₂", "note": "HSE06's gap is 2.36 eV.", "HSE06": -0.87, "screened hybrid": -0.92, "r²SCAN+rVV10": -0.94, "rev-vdW-DF2": -1.03}, {"member": "Mn_Se in WSe₂", "note": "HSE06's gap is 2.08 eV.", "HSE06": -0.93, "screened hybrid": -0.97, "r²SCAN+rVV10": -0.98, "rev-vdW-DF2": -1.0}, {"member": "Mn_Se in MoSe₂", "note": "HSE06's gap is 1.98 eV.", "HSE06": -0.88, "screened hybrid": -0.87, "r²SCAN+rVV10": -0.87, "rev-vdW-DF2": -0.89}, {"member": "Mn_Te in MoTe₂", "note": "HSE06's gap is 1.57 eV.", "HSE06": -0.83, "screened hybrid": -0.79, "r²SCAN+rVV10": -0.79, "rev-vdW-DF2": -0.73}, {"member": "Mn_N in h-BN", "note": "HSE06's gap is 5.67 eV.", "HSE06": -0.95, "screened hybrid": -0.76, "r²SCAN+rVV10": -1.34, "rev-vdW-DF2": -1.37}, {"member": "Mn_Se in InSe", "note": "Its atoms didn't stay as named."}, {"member": "Mn_S in HfS₂", "note": "HSE06's gap is 2.18 eV. The defect overlaps its images, so this value depends on the cell's size. In r²SCAN+rVV10 it moves by +0.13 eV from Γ to the zone's boundary. In r²SCAN+rVV10 and r²SCAN+rVV10 with spin–orbit coupling a carrier spreads over the cell, unlike in HSE06.", "HSE06": 0.8, "screened hybrid": 0.81, "r²SCAN+rVV10": 0.57, "rev-vdW-DF2": 0.34}, {"member": "Mn_Se in PtSe₂", "note": "HSE06's gap is 1.98 eV.", "HSE06": -1.0, "screened hybrid": -1.01, "r²SCAN+rVV10": -0.97, "rev-vdW-DF2": -0.88}, {"member": "Mn_S in SnS₂", "note": "HSE06's gap is 2.52 eV. At the charge 0, r²SCAN+rVV10 has another shape or spin than HSE06, and rev-vdW-DF2 starts from that. At the charge +1 the same atoms were 1.5 eV lower as another defect, in r²SCAN+rVV10's rough search, which isn't counted. At the charge 0 the same atoms were 1.6 eV lower as another defect, in HSE06, which isn't counted.", "HSE06": 0.08, "screened hybrid": 0.11, "r²SCAN+rVV10": -0.13, "rev-vdW-DF2": -0.22}], "agreement": {"margin": 0.1, "all methods": {"on_each_member's_sign": {"agree": 7, "disagree": 1}, "on_each_pair's_order": {"agree": 14, "disagree": 5, "too_close_to_tell": 9}}, "screened hybrid against HSE06": {"on_each_member's_sign": {"agree": 7, "disagree": 0, "too_close_to_tell": 1}, "on_each_pair's_order": {"agree": 15, "disagree": 0, "too_close_to_tell": 13}, "mean_difference": 0.0225, "mean_absolute_difference_as_percent_of_the_mean_size": 6.0, "mean_absolute_difference_in_changes_between_members_as_percent_of_their_mean_size": 12.2}, "r²SCAN+rVV10 against HSE06": {"on_each_member's_sign": {"agree": 7, "disagree": 0, "too_close_to_tell": 1}, "on_each_pair's_order": {"agree": 15, "disagree": 0, "too_close_to_tell": 13}, "mean_difference": -0.109, "mean_absolute_difference_as_percent_of_the_mean_size": 16.2, "mean_absolute_difference_in_changes_between_members_as_percent_of_their_mean_size": 27.6}, "rev-vdW-DF2 against HSE06": {"on_each_member's_sign": {"agree": 7, "disagree": 0, "too_close_to_tell": 1}, "on_each_pair's_order": {"agree": 15, "disagree": 1, "too_close_to_tell": 12}, "mean_difference": -0.15, "mean_absolute_difference_as_percent_of_the_mean_size": 25.9, "mean_absolute_difference_in_changes_between_members_as_percent_of_their_mean_size": 42.2}}}, {"quantity": "the (0/-1) level, in eV above the middle of each method's own gap", "methods_and_checks": ["Plane-wave DFT, of single defects or pairs in free-standing monolayers, in cells of 72 to 252 sites at Γ, with no spin–orbit coupling. Each charge's lowest shape and spin was searched for, and charged cells are corrected to a lone defect. HSE06, r²SCAN+rVV10 and rev-vdW-DF2 are relaxed on their own lattices. The screened hybrid, whose exact exchange follows the sheet's screening, is a single point on HSE06's structure. X_Y is X on a site of Y, v a vacancy, ad an adatom and i an interstitial. The levels missed their lab check, by about 15% of the gap against 12 that were measured on substrates, and ordered those no better than chance. HSE06's type of doping was right in 24 of 26 cases. No formation energy was checked against a measurement."], "members": [{"member": "Mn_S in WS₂", "note": "HSE06's gap is 2.36 eV.", "HSE06": 1.02, "screened hybrid": 1.05, "r²SCAN+rVV10": 1.04, "rev-vdW-DF2": 1.01}, {"member": "Mn_Se in WSe₂", "note": "HSE06's gap is 2.08 eV.", "HSE06": 0.83, "screened hybrid": 0.87, "r²SCAN+rVV10": 0.86, "rev-vdW-DF2": 0.85}, {"member": "Mn_Se in MoSe₂", "note": "HSE06's gap is 1.98 eV.", "HSE06": 0.8, "screened hybrid": 0.83, "r²SCAN+rVV10": 0.81, "rev-vdW-DF2": 0.77}, {"member": "Mn_Te in MoTe₂", "note": "HSE06's gap is 1.57 eV.", "HSE06": 0.58, "screened hybrid": 0.62, "r²SCAN+rVV10": 0.58, "rev-vdW-DF2": 0.57}, {"member": "Mn_N in h-BN", "note": "HSE06's gap is 5.67 eV.", "HSE06": 1.65, "screened hybrid": 1.84, "r²SCAN+rVV10": 1.35, "rev-vdW-DF2": 1.6}, {"member": "Mn_Se in InSe", "note": "HSE06's gap is 2.27 eV. At the charge 0, r²SCAN+rVV10 has another shape or spin than HSE06, and rev-vdW-DF2 starts from that. At the charge -1, r²SCAN+rVV10 has another shape or spin than HSE06, and rev-vdW-DF2 starts from that. At the charge 0 the same atoms were 0.2 eV lower as another defect, in HSE06, which isn't counted.", "HSE06": 0.9, "screened hybrid": 0.9, "r²SCAN+rVV10": 0.89, "rev-vdW-DF2": 0.98}, {"member": "Mn_S in HfS₂", "note": "HSE06's gap is 2.18 eV. The defect overlaps its images, so this value depends on the cell's size.", "HSE06": 1.2, "screened hybrid": 1.18}, {"member": "Mn_Se in PtSe₂", "note": "HSE06's gap is 1.98 eV.", "HSE06": 0.62, "screened hybrid": 0.74, "r²SCAN+rVV10": 0.77, "rev-vdW-DF2": 0.82}, {"member": "Mn_S in SnS₂", "note": "HSE06's gap is 2.52 eV. At the charge 0, r²SCAN+rVV10 has another shape or spin than HSE06, and rev-vdW-DF2 starts from that. At the charge 0 the same atoms were 1.6 eV lower as another defect, in HSE06, which isn't counted. At the charge -1 the same atoms were 1.0 eV lower as another defect, in r²SCAN+rVV10's rough search, which isn't counted.", "HSE06": 1.03, "screened hybrid": 0.93, "r²SCAN+rVV10": 0.93, "rev-vdW-DF2": 0.82}], "agreement": {"margin": 0.1, "all methods": {"on_each_member's_sign": {"agree": 9, "disagree": 0}, "on_each_pair's_order": {"agree": 24, "disagree": 1, "too_close_to_tell": 11}}, "screened hybrid against HSE06": {"on_each_member's_sign": {"agree": 9, "disagree": 0}, "on_each_pair's_order": {"agree": 27, "disagree": 0, "too_close_to_tell": 9}, "mean_difference": 0.0367, "mean_absolute_difference_as_percent_of_the_mean_size": 6.6, "mean_absolute_difference_in_changes_between_members_as_percent_of_their_mean_size": 25.0}, "r²SCAN+rVV10 against HSE06": {"on_each_member's_sign": {"agree": 8, "disagree": 0}, "on_each_pair's_order": {"agree": 19, "disagree": 0, "too_close_to_tell": 9}, "mean_difference": -0.025, "mean_absolute_difference_as_percent_of_the_mean_size": 8.3, "mean_absolute_difference_in_changes_between_members_as_percent_of_their_mean_size": 38.0}, "rev-vdW-DF2 against HSE06": {"on_each_member's_sign": {"agree": 8, "disagree": 0}, "on_each_pair's_order": {"agree": 16, "disagree": 1, "too_close_to_tell": 11}, "mean_difference": -0.00125, "mean_absolute_difference_as_percent_of_the_mean_size": 8.2, "mean_absolute_difference_in_changes_between_members_as_percent_of_their_mean_size": 35.7}}}]}